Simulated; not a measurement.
{"series": "recombinative desorption, as the site changes (reaction: H* + H* → H₂(g); crystal: Si; face: (001)-2×1; cover of the other sites: H; strain: strained by −1.5% in its plane)", "what_changes": "the site", "about": "These values are gathered from the members' own records, and the series may have further members that aren't given here. A pair of members is compared in the methods that have both. The methods disagree on it if two put it in opposite orders, each by more than any stated margin, and it's otherwise too close to tell if one is within that margin. Signs are counted likewise. A percentage is null where the mean size is within the margin. Agreement between methods doesn't show that they're right.", "quantities": [{"quantity": "the barrier from the lowest earlier minimum on the surface to the saddle, in eV", "methods_and_checks": [{"for": ["at neighbouring atoms of two dimers in one row (Si–H and Si–H)"], "about": "Plane-wave PAW DFT on slabs in the DFT code, with no zero-point terms. A learned potential proposed the structures, r²SCAN+rVV10 converged them, and any other method is a single point on those. This sort of step missed our check against measurements. Against 6 measured barriers to the desorption of H₂ from Si, Ge and diamond, and of HCl and HBr from Ge, with zero-point terms added and the lowest of our mechanisms for each, r²SCAN+rVV10 was off by 0.33 eV on average (15% of their mean size), and too high in 4. On the same structures the error was 0.34 eV (15%) in HSE06-D3(BJ), 0.43 eV (19%) in rev-vdW-DF2, 0.49 eV (21%) in RPBE. Of 8 differences over 0.3 eV between those cases, r²SCAN+rVV10 had the right sign in 8, and was off by 0.63 eV (39%) on average. Most of the references rest on desorption peaks with an assumed prefactor, and are uncertain by about 15%. The largest misses, on diamond, are each for one mechanism. RPBE has no dispersion term, so can put a state that dispersion binds, as it does a large adsorbed molecule, far too high. The methods' agreement is therefore also counted without it."}, {"for": ["at the two atoms of one dimer (Si–H and Si–H)", "with both atoms from the first of two neighbouring top atoms that aren't dimerised (SiH–H and SiH–H)", "with one atom from each of two neighbouring top atoms that aren't dimerised (SiH–H and SiH–H)"], "about": "Plane-wave PAW DFT on slabs in the DFT code, with no zero-point terms. A learned potential proposed the structures, r²SCAN+rVV10 converged them, and any other method is a single point on those. This sort of step missed our check against measurements. Against 6 measured barriers to the desorption of H₂ from Si, Ge and diamond, and of HCl and HBr from Ge, with zero-point terms added and the lowest of our mechanisms for each, r²SCAN+rVV10 was off by 0.33 eV on average (15% of their mean size), and too high in 4. On the same structures the error was 0.34 eV (15%) in HSE06-D3(BJ), 0.43 eV (19%) in rev-vdW-DF2, 0.49 eV (21%) in RPBE. Of 8 differences over 0.3 eV between those cases, r²SCAN+rVV10 had the right sign in 8, and was off by 0.63 eV (39%) on average. Most of the references rest on desorption peaks with an assumed prefactor, and are uncertain by about 15%. The largest misses, on diamond, are each for one mechanism. RPBE has no dispersion term, so can put a state that dispersion binds, as it does a large adsorbed molecule, far too high. The methods' agreement is therefore also counted without it. A value “on a cluster” is a hybrid's on the slab, corrected to the named method on a cluster that is cut from it, and so isn't independent of that hybrid's."}], "members": [{"member": "at neighbouring atoms of two dimers in one row (Si–H and Si–H)", "r²SCAN+rVV10": 2.34, "HSE06-D3(BJ)": 2.31, "rev-vdW-DF2": 2.09, "RPBE": 2.12, "ωB97M-V": 2.83}, {"member": "at the two atoms of one dimer (Si–H and Si–H)", "r²SCAN+rVV10": 2.69, "CCSD(T) on a cluster": 2.94, "HSE06-D3(BJ)": 2.65, "rev-vdW-DF2": 2.52, "RPBE": 2.54, "ωB97M-V": 2.92}, {"member": "with both atoms from the first of two neighbouring top atoms that aren't dimerised (SiH–H and SiH–H)", "note": "Its own record lists a doubt.", "r²SCAN+rVV10": 1.94, "CCSD(T) on a cluster": 2.08, "HSE06-D3(BJ)": 1.83, "rev-vdW-DF2": 1.76, "RPBE": 1.79, "ωB97M-V": 1.99}, {"member": "with one atom from each of two neighbouring top atoms that aren't dimerised (SiH–H and SiH–H)", "r²SCAN+rVV10": 2.69, "CCSD(T) on a cluster": 3.0, "HSE06-D3(BJ)": 2.64, "rev-vdW-DF2": 2.57, "RPBE": 2.52, "ωB97M-V": 2.97}], "agreement": {"margin": 0.03, "all methods but RPBE and CCSD(T) on a cluster": {"on_each_member's_sign": {"agree": 4, "disagree": 0}, "on_each_pair's_order": {"agree": 5, "disagree": 0, "too_close_to_tell": 1}}, "all methods": {"on_each_member's_sign": {"agree": 4, "disagree": 0}, "on_each_pair's_order": {"agree": 5, "disagree": 0, "too_close_to_tell": 1}}, "HSE06-D3(BJ) against r²SCAN+rVV10": {"on_each_member's_sign": {"agree": 4, "disagree": 0}, "on_each_pair's_order": {"agree": 5, "disagree": 0, "too_close_to_tell": 1}, "mean_difference": -0.0575, "mean_absolute_difference_as_percent_of_the_mean_size": 2.4, "mean_absolute_difference_in_changes_between_members_as_percent_of_their_mean_size": 9.6}, "rev-vdW-DF2 against r²SCAN+rVV10": {"on_each_member's_sign": {"agree": 4, "disagree": 0}, "on_each_pair's_order": {"agree": 5, "disagree": 0, "too_close_to_tell": 1}, "mean_difference": -0.18, "mean_absolute_difference_as_percent_of_the_mean_size": 7.5, "mean_absolute_difference_in_changes_between_members_as_percent_of_their_mean_size": 15.4}, "ωB97M-V against r²SCAN+rVV10": {"on_each_member's_sign": {"agree": 4, "disagree": 0}, "on_each_pair's_order": {"agree": 5, "disagree": 0, "too_close_to_tell": 1}, "mean_difference": 0.263, "mean_absolute_difference_as_percent_of_the_mean_size": 10.9, "mean_absolute_difference_in_changes_between_members_as_percent_of_their_mean_size": 52.7}, "RPBE against r²SCAN+rVV10": {"on_each_member's_sign": {"agree": 4, "disagree": 0}, "on_each_pair's_order": {"agree": 5, "disagree": 0, "too_close_to_tell": 1}, "mean_difference": -0.172, "mean_absolute_difference_as_percent_of_the_mean_size": 7.1, "mean_absolute_difference_in_changes_between_members_as_percent_of_their_mean_size": 8.8}, "CCSD(T) on a cluster against r²SCAN+rVV10": {"on_each_member's_sign": {"agree": 3, "disagree": 0}, "on_each_pair's_order": {"agree": 2, "disagree": 0, "too_close_to_tell": 1}, "mean_difference": 0.233, "mean_absolute_difference_as_percent_of_the_mean_size": 9.6, "mean_absolute_difference_in_changes_between_members_as_percent_of_their_mean_size": 22.7}}}, {"quantity": "the largest rise on the whole way from the reactants to the products, any desorption included, in eV", "methods_and_checks": [{"for": ["at neighbouring atoms of two dimers in one row (Si–H and Si–H)"], "about": "Plane-wave PAW DFT on slabs in the DFT code, with no zero-point terms. A learned potential proposed the structures, r²SCAN+rVV10 converged them, and any other method is a single point on those. This sort of step missed our check against measurements. Against 6 measured barriers to the desorption of H₂ from Si, Ge and diamond, and of HCl and HBr from Ge, with zero-point terms added and the lowest of our mechanisms for each, r²SCAN+rVV10 was off by 0.33 eV on average (15% of their mean size), and too high in 4. On the same structures the error was 0.34 eV (15%) in HSE06-D3(BJ), 0.43 eV (19%) in rev-vdW-DF2, 0.49 eV (21%) in RPBE. Of 8 differences over 0.3 eV between those cases, r²SCAN+rVV10 had the right sign in 8, and was off by 0.63 eV (39%) on average. Most of the references rest on desorption peaks with an assumed prefactor, and are uncertain by about 15%. The largest misses, on diamond, are each for one mechanism. RPBE has no dispersion term, so can put a state that dispersion binds, as it does a large adsorbed molecule, far too high. The methods' agreement is therefore also counted without it."}, {"for": ["at the two atoms of one dimer (Si–H and Si–H)", "with both atoms from the first of two neighbouring top atoms that aren't dimerised (SiH–H and SiH–H)", "with one atom from each of two neighbouring top atoms that aren't dimerised (SiH–H and SiH–H)"], "about": "Plane-wave PAW DFT on slabs in the DFT code, with no zero-point terms. A learned potential proposed the structures, r²SCAN+rVV10 converged them, and any other method is a single point on those. This sort of step missed our check against measurements. Against 6 measured barriers to the desorption of H₂ from Si, Ge and diamond, and of HCl and HBr from Ge, with zero-point terms added and the lowest of our mechanisms for each, r²SCAN+rVV10 was off by 0.33 eV on average (15% of their mean size), and too high in 4. On the same structures the error was 0.34 eV (15%) in HSE06-D3(BJ), 0.43 eV (19%) in rev-vdW-DF2, 0.49 eV (21%) in RPBE. Of 8 differences over 0.3 eV between those cases, r²SCAN+rVV10 had the right sign in 8, and was off by 0.63 eV (39%) on average. Most of the references rest on desorption peaks with an assumed prefactor, and are uncertain by about 15%. The largest misses, on diamond, are each for one mechanism. RPBE has no dispersion term, so can put a state that dispersion binds, as it does a large adsorbed molecule, far too high. The methods' agreement is therefore also counted without it. A value “on a cluster” is a hybrid's on the slab, corrected to the named method on a cluster that is cut from it, and so isn't independent of that hybrid's."}], "members": [{"member": "at neighbouring atoms of two dimers in one row (Si–H and Si–H)", "r²SCAN+rVV10": 2.34, "HSE06-D3(BJ)": 2.35, "rev-vdW-DF2": 2.26, "RPBE": 2.13, "ωB97M-V": 2.83}, {"member": "at the two atoms of one dimer (Si–H and Si–H)", "r²SCAN+rVV10": 2.69, "CCSD(T) on a cluster": 2.94, "HSE06-D3(BJ)": 2.65, "rev-vdW-DF2": 2.52, "RPBE": 2.54, "ωB97M-V": 2.92}, {"member": "with both atoms from the first of two neighbouring top atoms that aren't dimerised (SiH–H and SiH–H)", "note": "Its own record lists a doubt.", "r²SCAN+rVV10": 1.94, "CCSD(T) on a cluster": 2.12, "HSE06-D3(BJ)": 1.83, "rev-vdW-DF2": 1.76, "RPBE": 1.79, "ωB97M-V": 2.04}, {"member": "with one atom from each of two neighbouring top atoms that aren't dimerised (SiH–H and SiH–H)", "r²SCAN+rVV10": 2.69, "CCSD(T) on a cluster": 3.0, "HSE06-D3(BJ)": 2.64, "rev-vdW-DF2": 2.57, "RPBE": 2.52, "ωB97M-V": 2.97}], "agreement": {"margin": 0.03, "all methods but RPBE and CCSD(T) on a cluster": {"on_each_member's_sign": {"agree": 4, "disagree": 0}, "on_each_pair's_order": {"agree": 5, "disagree": 0, "too_close_to_tell": 1}}, "all methods": {"on_each_member's_sign": {"agree": 4, "disagree": 0}, "on_each_pair's_order": {"agree": 5, "disagree": 0, "too_close_to_tell": 1}}, "HSE06-D3(BJ) against r²SCAN+rVV10": {"on_each_member's_sign": {"agree": 4, "disagree": 0}, "on_each_pair's_order": {"agree": 5, "disagree": 0, "too_close_to_tell": 1}, "mean_difference": -0.0475, "mean_absolute_difference_as_percent_of_the_mean_size": 2.2, "mean_absolute_difference_in_changes_between_members_as_percent_of_their_mean_size": 14.2}, "rev-vdW-DF2 against r²SCAN+rVV10": {"on_each_member's_sign": {"agree": 4, "disagree": 0}, "on_each_pair's_order": {"agree": 5, "disagree": 0, "too_close_to_tell": 1}, "mean_difference": -0.138, "mean_absolute_difference_as_percent_of_the_mean_size": 5.7, "mean_absolute_difference_in_changes_between_members_as_percent_of_their_mean_size": 13.5}, "ωB97M-V against r²SCAN+rVV10": {"on_each_member's_sign": {"agree": 4, "disagree": 0}, "on_each_pair's_order": {"agree": 5, "disagree": 0, "too_close_to_tell": 1}, "mean_difference": 0.275, "mean_absolute_difference_as_percent_of_the_mean_size": 11.4, "mean_absolute_difference_in_changes_between_members_as_percent_of_their_mean_size": 46.9}, "RPBE against r²SCAN+rVV10": {"on_each_member's_sign": {"agree": 4, "disagree": 0}, "on_each_pair's_order": {"agree": 5, "disagree": 0, "too_close_to_tell": 1}, "mean_difference": -0.17, "mean_absolute_difference_as_percent_of_the_mean_size": 7.0, "mean_absolute_difference_in_changes_between_members_as_percent_of_their_mean_size": 7.7}, "CCSD(T) on a cluster against r²SCAN+rVV10": {"on_each_member's_sign": {"agree": 3, "disagree": 0}, "on_each_pair's_order": {"agree": 2, "disagree": 0, "too_close_to_tell": 1}, "mean_difference": 0.247, "mean_absolute_difference_as_percent_of_the_mean_size": 10.1, "mean_absolute_difference_in_changes_between_members_as_percent_of_their_mean_size": 17.3}}}, {"quantity": "the reaction energy, in eV", "methods_and_checks": [{"for": ["at neighbouring atoms of two dimers in one row (Si–H and Si–H)"], "about": "Plane-wave PAW DFT on slabs in the DFT code, with no zero-point terms. A learned potential proposed the structures, r²SCAN+rVV10 converged them, and any other method is a single point on those. This sort of step missed our check against measurements. Against 6 measured barriers to the desorption of H₂ from Si, Ge and diamond, and of HCl and HBr from Ge, with zero-point terms added and the lowest of our mechanisms for each, r²SCAN+rVV10 was off by 0.33 eV on average (15% of their mean size), and too high in 4. On the same structures the error was 0.34 eV (15%) in HSE06-D3(BJ), 0.43 eV (19%) in rev-vdW-DF2, 0.49 eV (21%) in RPBE. Of 8 differences over 0.3 eV between those cases, r²SCAN+rVV10 had the right sign in 8, and was off by 0.63 eV (39%) on average. Most of the references rest on desorption peaks with an assumed prefactor, and are uncertain by about 15%. The largest misses, on diamond, are each for one mechanism. RPBE has no dispersion term, so can put a state that dispersion binds, as it does a large adsorbed molecule, far too high. The methods' agreement is therefore also counted without it."}, {"for": ["at the two atoms of one dimer (Si–H and Si–H)", "with both atoms from the first of two neighbouring top atoms that aren't dimerised (SiH–H and SiH–H)", "with one atom from each of two neighbouring top atoms that aren't dimerised (SiH–H and SiH–H)"], "about": "Plane-wave PAW DFT on slabs in the DFT code, with no zero-point terms. A learned potential proposed the structures, r²SCAN+rVV10 converged them, and any other method is a single point on those. This sort of step missed our check against measurements. Against 6 measured barriers to the desorption of H₂ from Si, Ge and diamond, and of HCl and HBr from Ge, with zero-point terms added and the lowest of our mechanisms for each, r²SCAN+rVV10 was off by 0.33 eV on average (15% of their mean size), and too high in 4. On the same structures the error was 0.34 eV (15%) in HSE06-D3(BJ), 0.43 eV (19%) in rev-vdW-DF2, 0.49 eV (21%) in RPBE. Of 8 differences over 0.3 eV between those cases, r²SCAN+rVV10 had the right sign in 8, and was off by 0.63 eV (39%) on average. Most of the references rest on desorption peaks with an assumed prefactor, and are uncertain by about 15%. The largest misses, on diamond, are each for one mechanism. RPBE has no dispersion term, so can put a state that dispersion binds, as it does a large adsorbed molecule, far too high. The methods' agreement is therefore also counted without it. A value “on a cluster” is a hybrid's on the slab, corrected to the named method on a cluster that is cut from it, and so isn't independent of that hybrid's."}], "members": [{"member": "at neighbouring atoms of two dimers in one row (Si–H and Si–H)", "r²SCAN+rVV10": 2.33, "HSE06-D3(BJ)": 2.35, "rev-vdW-DF2": 2.26, "RPBE": 2.11, "ωB97M-V": 2.74}, {"member": "at the two atoms of one dimer (Si–H and Si–H)", "r²SCAN+rVV10": 2.22, "CCSD(T) on a cluster": 2.28, "HSE06-D3(BJ)": 2.2, "rev-vdW-DF2": 1.96, "RPBE": 1.83, "ωB97M-V": 2.37}, {"member": "with both atoms from the first of two neighbouring top atoms that aren't dimerised (SiH–H and SiH–H)", "note": "Its own record lists a doubt.", "r²SCAN+rVV10": 1.69, "CCSD(T) on a cluster": 1.86, "HSE06-D3(BJ)": 1.7, "rev-vdW-DF2": 1.46, "RPBE": 1.28, "ωB97M-V": 1.84}, {"member": "with one atom from each of two neighbouring top atoms that aren't dimerised (SiH–H and SiH–H)", "r²SCAN+rVV10": 0.17, "CCSD(T) on a cluster": 0.24, "HSE06-D3(BJ)": 0.19, "rev-vdW-DF2": 0.13, "RPBE": -0.14, "ωB97M-V": 0.3}], "agreement": {"margin": 0.03, "all methods but RPBE and CCSD(T) on a cluster": {"on_each_member's_sign": {"agree": 4, "disagree": 0}, "on_each_pair's_order": {"agree": 6, "disagree": 0}}, "all methods": {"on_each_member's_sign": {"agree": 3, "disagree": 1}, "on_each_pair's_order": {"agree": 6, "disagree": 0}}, "HSE06-D3(BJ) against r²SCAN+rVV10": {"on_each_member's_sign": {"agree": 4, "disagree": 0}, "on_each_pair's_order": {"agree": 6, "disagree": 0}, "mean_difference": 0.0075, "mean_absolute_difference_as_percent_of_the_mean_size": 1.1, "mean_absolute_difference_in_changes_between_members_as_percent_of_their_mean_size": 1.9}, "rev-vdW-DF2 against r²SCAN+rVV10": {"on_each_member's_sign": {"agree": 4, "disagree": 0}, "on_each_pair's_order": {"agree": 6, "disagree": 0}, "mean_difference": -0.15, "mean_absolute_difference_as_percent_of_the_mean_size": 9.4, "mean_absolute_difference_in_changes_between_members_as_percent_of_their_mean_size": 11.7}, "ωB97M-V against r²SCAN+rVV10": {"on_each_member's_sign": {"agree": 4, "disagree": 0}, "on_each_pair's_order": {"agree": 6, "disagree": 0}, "mean_difference": 0.21, "mean_absolute_difference_as_percent_of_the_mean_size": 13.1, "mean_absolute_difference_in_changes_between_members_as_percent_of_their_mean_size": 12.0}, "RPBE against r²SCAN+rVV10": {"on_each_member's_sign": {"agree": 3, "disagree": 1}, "on_each_pair's_order": {"agree": 6, "disagree": 0}, "mean_difference": -0.333, "mean_absolute_difference_as_percent_of_the_mean_size": 20.7, "mean_absolute_difference_in_changes_between_members_as_percent_of_their_mean_size": 9.3}, "CCSD(T) on a cluster against r²SCAN+rVV10": {"on_each_member's_sign": {"agree": 3, "disagree": 0}, "on_each_pair's_order": {"agree": 3, "disagree": 0}, "mean_difference": 0.1, "mean_absolute_difference_as_percent_of_the_mean_size": 7.4, "mean_absolute_difference_in_changes_between_members_as_percent_of_their_mean_size": 5.4}}}]}